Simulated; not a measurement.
{"material": "amorphous HfAl₂O₅", "defect": "interstitial Ca", "method": "These results are calculated by density functional theory, in the hybrid HSE06 unless a key names another functional. The film is modelled by 6 periodic cells, with no surface, which were chosen from 8 for a low energy and a wide gap. First the learned potential PET-MAD-S 1.6 quenched them from the melt at about 70 K/ps, with springs to keep hot anions from pairing. r²SCAN then aged each by keeping whichever of over 100 local disturbances lowered it, and r²SCAN+rVV10 relaxed it to zero stress. Plain r²SCAN then relaxed its atoms once more. Each site is a random hollow of a cell. The film only relaxes about the defect, and isn't melted or annealed with it, so an impurity that was there during growth may be bonded otherwise. The search can move the defect by a bond or more, and to another place at each charge. Our plane-wave PAW DFT code relaxed each charge at fixed volume and spin, first in r²SCAN (500 eV) from distorted starts and from the neighbouring charges' structures, and then in HSE06 (450 eV) from the best of those, at the k-point (¼, ¼, ¼), with Γ too for the band edges. Spin–orbit coupling and zero-point motion are left out. Charged cells have Kumagai and Oba's correction, and vertical levels that of Gake et al., both in our own code, with the film's dielectric constants from perturbation theory in r²SCAN, at Γ in one to three of its cells. A carrier that is trapped away from the defect gets a point charge of its own, even in a neutral cell. Where such a neutral has one pair and no spin, the defect's point charge is shifted by the dipole of the ions' moves. With a distant carrier the correction is rough, and can be off by more than the error stated below.", "known_error": "In our tests, mostly on vacancies, H and main-group guests in oxides and nitrides, a site's thermodynamic level in HSE06 moved by 0.05 eV in VASP at the same structures (root mean square), by 0.2 in a cell four times as large, and by 0.2 with 60% more starts, which moved a mean of six sites by 0.1. Most hardly moved, and a few by 1 eV or more. Those starts moved HSE06's vertical levels by 0.4 eV, and formation energies in both HSE06 and r²SCAN by 0.2, apart from two sites in Si₃N₄. Where we compared them, HSE06's gaps of such cells lay from about 1.5 eV under measured ones (SiO₂ and AlN) to about 1 over (Nb₂O₅), so whether a level near an edge is in a real film's gap isn't settled.", "check_against_measurements": "In HSE06, eleven vertical levels in amorphous oxides were 0.9 eV from measured absorption, photoemission and detrapping energies (root mean square), which misses our bar of 0.6, though an absorption also has the attraction that these leave out. The error in a change was 1.2 eV, against 2.1 for predicting none. HSE06's thermodynamic levels in two silicate glasses failed against redox potentials in melts: under 80% of pairs were in order, and changes were worse than predicting none. A melt compensates each charge and these cells don't, and the errors follow the defect's charge, by about 1 eV for each unit.", "definitions": "A level is the Fermi level at which two relaxed charges are equal in energy, whatever barrier lies between them. A vertical level keeps the atoms of its first charge, and has no attraction between electron and hole. Each method's edges are its own highest filled and lowest empty levels of the same cell with nothing added. They can be tail states, and they and the film's own traps can lie on the miscoordinated atoms that a fast quench leaves. U is the level at which a charge gains an electron less that at which it loses one. It is given only at sites where every carrier is on or beside the defect, and the spin on the Ca changes in both steps with no bond between anions made or broken, so its mean needn't be the difference of the mean levels. A carrier counts as spread if under about half of it lies in a sphere of 15 atoms' volume. So small a cell can't hold a shallow, hydrogen-like state. A state with no unpaired electron is spin-restricted. Each method has its own state of each charge, which is the lowest that it found before any correction, except that one with a spread carrier has to be 0.7 eV lower to count, and one with a carrier trapped elsewhere 0.5 eV. Charges that weren't tried can be lower, as the film itself can trap further carriers. A bond is any contact within 0.45 Å of the covalent radii's sum that no third atom bridges at over 80°. But two cations, or two anions, that have two N or O neighbours in common count as bonded only if they share a filled orbital near the gap. Formation energies have the Fermi level at the method's own valence edge, and exchange atoms with fcc Ca. They leave out what the glass itself gained, where undoing the defect shows a gain. If the Ca held all the change, its formal valence would be the charge. An atom's spin or share is that in its Voronoi cell. Where a state lists contacts between the film's cations, two that have an N or O neighbour in common appear only if they share a filled orbital near the gap. A real bond can be missing from that list.", "charges_tried": ["+2", "+1", "0"], "site": "5 of 6", "place_angstrom": [0.25, 7.02, 4.7], "the_host_cells_atoms_by_number_of_bonds_in_r2scan": {"Al": {"4": 15, "5": 12, "6": 1}, "Hf": {"5": 1, "6": 10, "7": 3}, "O": {"2": 6, "3": 56, "4": 8}}, "structure_before_relaxing_made_from_the_r2scan_host": {"lattice_angstrom": [[10.618, 0.159, -0.004], [0.159, 11.308, 0.23], [-0.005, 0.229, 10.898]], "positions_angstrom": {"Al1": [0.99, 9.96, 5.15], "Al2": [2.52, 11.26, 3.13], "Al3": [4.6, 9.72, 4.42], "Al4": [9.24, 10.96, 9.61], "Al5": [4.25, 2.27, 3.97], "Al6": [3.45, 5.4, 7.94], "Al7": [0.37, 10.29, 1.71], "Al8": [7.95, 9.86, 1.03], "Al9": [1.33, 5.86, 6.26], "Al10": [2.02, 4.98, 10.68], "Al11": [8.77, 0.58, 6.3], "Al12": [4.76, 6.37, 10.6], "Al13": [8.96, 1.45, 0.62], "Al14": [5.3, 5.09, 2.77], "Al15": [1.32, 0.73, 10.4], "Al16": [6.18, 1.04, 2.01], "Al17": [0.28, 8.64, 10.12], "Al18": [4.34, 3.21, 1.13], "Al19": [1.11, 1.17, 5.49], "Al20": [1.08, 3.37, 8.15], "Al21": [9.32, 8.65, 3.55], "Al22": [3.36, 9.65, 9.55], "Al23": [10.14, 5.83, 8.77], "Al24": [3.46, 7.29, 4.1], "Al25": [6.49, 0.38, 4.96], "Al26": [2.28, 7.64, 0.85], "Al27": [2.99, 8.5, 6.92], "Al28": [2.62, 1.19, 8.22], "Hf29": [7.99, 7.47, 10.2], "Hf30": [9.93, 8.75, 7.07], "Hf31": [6.82, 5.94, 7.63], "Hf32": [9.13, 1.92, 3.62], "Hf33": [6.51, 9.34, 7.4], "Hf34": [1.32, 2.82, 2.35], "Hf35": [6.52, 7.05, 4.59], "Hf36": [5.72, 0.67, 9.84], "Hf37": [5.57, 2.73, 7.17], "Hf38": [8.48, 2.88, 8.6], "Hf39": [5.12, 9.12, 1.51], "Hf40": [1.18, 5.87, 3.1], "Hf41": [9.1, 4.32, 5.71], "Hf42": [8.8, 5.41, 2.33], "O43": [9.84, 7.03, 2.91], "O44": [-0.4, 8.75, 5.03], "O45": [10.76, 5.18, 5.09], "O46": [4.16, 9.29, 8.01], "O47": [4.97, 4.94, 0.99], "O48": [6.89, 5.74, 3.03], "O49": [3.45, 5.52, 9.72], "O50": [10.42, 11.64, 10.9], "O51": [6.49, 10.65, 1.79], "O52": [8.18, 5.79, 0.59], "O53": [8.33, 10.14, 6.82], "O54": [2.52, 7.51, 2.63], "O55": [5.89, 7.5, 6.52], "O56": [1.64, 2.17, 9.41], "O57": [6.76, 1.24, 6.45], "O58": [10.59, 6.75, 7.27], "O59": [5.05, 4.78, 7.62], "O60": [10.23, 1.65, 1.87], "O61": [4.64, 5.96, 4.13], "O62": [2.31, 4.28, 3.22], "O63": [3.49, 8.68, 5.24], "O64": [6.07, 6.77, 9.51], "O65": [2.81, 6.82, 7.22], "O66": [4.97, 3.37, 2.82], "O67": [10.62, 11.42, 5.97], "O68": [7.7, 8.43, 4.06], "O69": [5.77, 10.23, 5.6], "O70": [8.99, 0.97, 8.14], "O71": [7.84, 5.96, 5.76], "O72": [7.95, 7.96, 8.06], "O73": [8.13, 0.37, 4.42], "O74": [9.1, 2.97, 10.39], "O75": [4.14, 7.57, 0.55], "O76": [10.39, 9.83, 8.73], "O77": [0.83, 8.78, 0.91], "O78": [2.26, -0.05, 4.84], "O79": [2.14, 8.4, 9.92], "O80": [8.38, 5.52, 8.87], "O81": [8.55, 3.84, 3.77], "O82": [9.14, 2.3, 5.74], "O83": [1.06, 10.2, 3.36], "O84": [5.16, 8.28, 3.45], "O85": [6.88, 8.38, 0.8], "O86": [0.81, 4.68, 9.48], "O87": [9.29, 9.92, 2.24], "O88": [1.63, 1.9, 6.98], "O89": [1.64, 6.0, 0.91], "O90": [4.33, 1.43, 8.38], "O91": [7.76, 1.75, 1.97], "O92": [5.18, 1.71, 0.68], "O93": [10.57, 4.48, 2.12], "O94": [4.48, 10.43, 10.74], "O95": [1.75, 0.12, 1.15], "O96": [4.0, 10.35, 2.89], "O97": [7.82, 0.41, 10.65], "O98": [10.08, 7.26, 9.83], "O99": [0.55, 2.11, 4.11], "O100": [2.31, 11.07, 9.36], "O101": [10.04, 3.94, 7.63], "O102": [2.12, 4.47, 7.22], "O103": [8.93, 9.39, 10.57], "O104": [7.35, 3.9, 7.08], "O105": [2.63, 3.32, 0.68], "O106": [5.53, 1.03, 3.66], "O107": [4.38, 2.61, 5.63], "O108": [2.01, 6.57, 4.81], "O109": [2.95, 1.66, 2.95], "O110": [6.58, 10.49, 9.0], "O111": [6.56, 2.34, 9.05], "O112": [1.36, 9.09, 6.71], "Ca113": [0.25, 7.02, 4.7]}}, "gap_in_hse06_ev": 5.74, "gap_in_r2scan_ev": 4.64, "levels": [{"charges": "+2/+1", "above_valence_edge_in_hse06_ev": 5.2, "below_conduction_edge_in_hse06_ev": 0.54, "above_valence_edge_in_r2scan_ev": 4.29, "notes_on_hse06": ["Here a carrier lies mainly on the film's atoms beyond the defect's first neighbours at charge +1, in a trap that the film has anyway or that the defect made."]}, {"charges": "+1/0", "above_valence_edge_in_hse06_ev": 4.85, "below_conduction_edge_in_hse06_ev": 0.89, "above_valence_edge_in_r2scan_ev": 4.06, "notes_on_hse06": ["Here a carrier lies mainly on the film's atoms beyond the defect's first neighbours at charge +1 and 0, in a trap that the film has anyway or that the defect made."]}, {"charges": "+2/0", "above_valence_edge_in_hse06_ev": 5.02, "below_conduction_edge_in_hse06_ev": 0.72, "above_valence_edge_in_r2scan_ev": 4.18, "notes_on_hse06": ["Here a carrier lies mainly on the film's atoms beyond the defect's first neighbours at charge 0, in a trap that the film has anyway or that the defect made."]}], "states_in_hse06": [{"charge": "+2", "unpaired_electrons": 0, "lowest_of_the_charges_tried_at_fermi_levels": "below 5.02 eV", "formation_energy_in_r2scan_ev": -7.59, "correction_included_in_hse06_ev": 0.99, "bonds_of_the_added_Ca": "O at 2.14, O at 2.21, O at 2.29, O at 2.33, O at 2.34, O at 2.49, O at 2.59 Å", "unpaired_electrons_tried_in_either_method": [0], "starts": {"HSE06": 1, "r²SCAN": 9}, "largest_force_ev_per_angstrom": 0.021, "relaxed_positions_of_atoms_that_moved_over_0.15_angstrom": {"Al4": [9.24, 11.1, 9.7], "Al7": [0.34, 10.42, 1.79], "Al11": [8.74, 0.61, 6.58], "Al17": [0.27, 8.8, 10.22], "Al21": [8.84, 9.74, 4.01], "Al23": [10.17, 6.0, 8.73], "Al24": [3.24, 7.13, 4.12], "Hf30": [9.99, 8.91, 7.3], "Hf32": [9.09, 1.77, 3.63], "Hf34": [1.34, 2.6, 2.29], "Hf38": [8.43, 3.12, 8.84], "Hf40": [1.21, 5.7, 2.7], "Hf41": [8.99, 4.08, 5.75], "Hf42": [8.81, 5.01, 2.05], "O43": [9.87, 6.45, 2.79], "O44": [-0.52, 9.01, 5.15], "O45": [10.67, 4.98, 5.39], "O52": [8.18, 5.86, 0.45], "O54": [2.58, 7.38, 2.53], "O60": [10.19, 1.46, 1.93], "O62": [2.23, 4.14, 3.2], "O63": [3.49, 8.54, 5.16], "O65": [2.84, 6.72, 7.02], "O67": [10.6, 11.47, 6.11], "O68": [7.91, 8.3, 4.19], "O70": [8.93, 1.12, 8.3], "O73": [8.03, 0.02, 4.27], "O74": [8.96, 3.13, 10.68], "O76": [10.45, 10.05, 8.83], "O80": [8.49, 5.43, 8.75], "O81": [8.66, 3.71, 3.72], "O82": [8.89, 2.09, 5.62], "O84": [5.42, 8.35, 3.37], "O87": [9.21, 10.13, 2.3], "O89": [1.64, 6.03, 0.7], "O93": [10.69, 4.26, 1.75], "O95": [1.75, 0.29, 1.22], "O98": [10.06, 7.47, 9.68], "O101": [9.99, 3.58, 7.57], "O108": [1.68, 6.51, 4.66], "Ca113": [-0.88, 6.84, 4.86]}}, {"charge": "+1", "unpaired_electrons": 1, "carriers": "some trapped elsewhere in the film", "formation_energy_in_r2scan_ev": -3.3, "correction_included_in_hse06_ev": 0.42, "bonds_of_the_added_Ca": "O at 2.15, O at 2.21, O at 2.29, O at 2.31, O at 2.34, O at 2.47, O at 2.60 Å", "atoms_with_most_spin": [{"atom": "Hf33", "spin": 0.39, "from_the_added_atom_angstrom": 4.8, "bonds": "O at 1.98, O at 2.11, O at 2.17, O at 2.23, O at 2.25, O at 2.41 Å"}, {"atom": "Hf29", "spin": 0.19, "from_the_added_atom_angstrom": 5.6, "bonds": "O at 1.95, O at 2.12, O at 2.18, O at 2.19, O at 2.19, O at 2.23, O at 2.70 Å"}], "other_minima": [{"uncorrected_energy_over_this_in_hse06_ev": 0.14, "unpaired_electrons": 1}], "unpaired_electrons_tried_in_either_method": [1], "starts": {"HSE06": 2, "r²SCAN": 18}, "largest_force_ev_per_angstrom": 0.041, "relaxed_positions_of_atoms_that_moved_over_0.15_angstrom": {"Al4": [9.2, 11.12, 9.69], "Al11": [8.75, 0.63, 6.59], "Al17": [0.27, 8.82, 10.22], "Al21": [8.84, 9.75, 4.02], "Al23": [10.18, 6.03, 8.71], "Al24": [3.25, 7.15, 4.1], "Hf29": [7.91, 7.65, 10.12], "Hf30": [9.99, 8.92, 7.33], "Hf32": [9.09, 1.77, 3.63], "Hf34": [1.32, 2.64, 2.3], "Hf38": [8.44, 3.17, 8.85], "Hf40": [1.2, 5.73, 2.69], "Hf41": [9.01, 4.09, 5.74], "Hf42": [8.79, 5.05, 2.03], "O43": [9.87, 6.48, 2.79], "O44": [-0.51, 9.01, 5.15], "O45": [10.68, 4.99, 5.36], "O52": [8.19, 5.93, 0.44], "O53": [8.4, 10.2, 6.99], "O54": [2.59, 7.39, 2.51], "O58": [10.65, 6.83, 7.16], "O60": [10.2, 1.5, 1.93], "O63": [3.47, 8.56, 5.15], "O64": [6.13, 6.55, 9.47], "O65": [2.86, 6.73, 7.01], "O68": [7.91, 8.31, 4.18], "O70": [8.94, 1.17, 8.31], "O73": [8.03, 0.01, 4.28], "O74": [8.96, 3.15, 10.7], "O76": [10.46, 10.09, 8.84], "O80": [8.52, 5.41, 8.73], "O81": [8.67, 3.72, 3.7], "O82": [8.91, 2.1, 5.62], "O84": [5.4, 8.34, 3.37], "O87": [9.22, 10.14, 2.3], "O89": [1.65, 6.03, 0.68], "O93": [10.68, 4.29, 1.74], "O95": [1.74, 0.27, 1.21], "O98": [10.07, 7.52, 9.62], "O101": [10.0, 3.59, 7.55], "O108": [1.68, 6.53, 4.64], "O110": [6.65, 10.65, 8.97], "Ca113": [-0.89, 6.85, 4.87]}}, {"charge": "0", "unpaired_electrons": 0, "carriers": "some trapped elsewhere in the film", "lowest_of_the_charges_tried_at_fermi_levels": "above 5.02 eV", "formation_energy_in_r2scan_ev": 0.76, "correction_included_in_hse06_ev": 0.19, "bonds_of_the_added_Ca": "O at 2.13, O at 2.21, O at 2.30, O at 2.31, O at 2.34, O at 2.40, O at 2.67 Å", "trapped_pairs": [{"what": "a pair of electrons", "mainly_on": [{"atom": "Al15", "share": 0.21, "from_the_added_atom_angstrom": 7.6, "bonds": "O at 1.79, O at 1.87, O at 1.88, O at 2.05 Å"}, {"atom": "Al4", "share": 0.2, "from_the_added_atom_angstrom": 6.8, "bonds": "O at 1.77, O at 1.82, O at 1.88, O at 1.99 Å"}]}], "unpaired_electrons_tried_in_either_method": [0, 2], "starts": {"HSE06": 1, "r²SCAN": 31}, "largest_force_ev_per_angstrom": 0.039, "relaxed_positions_of_atoms_that_moved_over_0.15_angstrom": {"Al3": [4.7, 9.84, 4.27], "Al4": [9.68, 11.67, 9.79], "Al5": [3.69, 3.03, 4.08], "Al7": [0.15, 9.77, 1.91], "Al10": [2.05, 4.78, 10.53], "Al11": [8.7, 0.61, 6.57], "Al13": [8.7, 1.73, 0.79], "Al14": [5.43, 5.11, 2.68], "Al15": [1.18, 0.96, 10.5], "Al16": [5.96, 0.95, 2.09], "Al17": [0.18, 9.03, 10.36], "Al21": [8.79, 9.74, 4.17], "Al22": [3.25, 9.85, 9.52], "Al23": [10.22, 6.12, 8.7], "Al24": [3.3, 7.24, 4.1], "Al25": [6.39, 0.26, 5.02], "Al28": [2.71, 1.4, 8.32], "Hf29": [7.99, 7.66, 10.18], "Hf30": [10.01, 8.97, 7.44], "Hf32": [9.08, 1.77, 3.66], "Hf34": [1.33, 2.51, 2.26], "Hf38": [8.49, 3.21, 9.03], "Hf39": [5.03, 9.1, 1.38], "Hf40": [1.29, 5.67, 2.72], "Hf41": [9.03, 4.08, 5.81], "Hf42": [8.88, 4.93, 1.96], "O43": [9.98, 6.31, 2.88], "O44": [-0.48, 8.99, 5.15], "O45": [10.71, 4.96, 5.4], "O48": [7.03, 5.7, 2.96], "O50": [10.89, 10.95, 11.2], "O51": [6.36, 10.76, 1.4], "O52": [8.56, 6.11, 0.5], "O54": [2.67, 7.33, 2.5], "O56": [1.94, 2.54, 9.44], "O58": [10.64, 6.86, 7.1], "O60": [10.06, 1.7, 1.88], "O61": [4.64, 6.06, 3.97], "O62": [2.34, 4.08, 3.46], "O63": [3.56, 8.67, 5.11], "O65": [2.9, 6.78, 7.01], "O67": [10.59, 11.45, 6.13], "O68": [7.9, 8.31, 4.39], "O69": [5.74, 10.1, 5.75], "O70": [8.8, 1.25, 8.21], "O73": [8.04, 0.04, 4.39], "O74": [8.45, 3.58, 11.07], "O75": [4.13, 7.55, 0.39], "O76": [10.37, 10.26, 8.87], "O77": [0.64, 8.26, 1.2], "O79": [2.02, 8.73, 10.09], "O80": [8.54, 5.52, 8.82], "O81": [8.69, 3.72, 3.73], "O82": [8.95, 2.12, 5.65], "O84": [5.51, 8.51, 3.35], "O86": [0.74, 4.81, 9.37], "O87": [9.05, 9.98, 2.43], "O89": [1.78, 5.9, 0.7], "O91": [7.56, 1.65, 2.21], "O93": [10.83, 4.27, 1.76], "O95": [1.86, 0.78, 1.25], "O96": [3.77, 10.16, 2.74], "O97": [8.07, 0.53, 10.74], "O98": [10.15, 7.74, 9.39], "O99": [0.5, 1.94, 4.11], "O100": [2.28, 11.33, 9.42], "O101": [10.0, 3.66, 7.64], "O103": [8.99, 9.34, 10.77], "O104": [7.42, 3.86, 7.23], "O105": [2.71, 3.4, 0.81], "O106": [5.39, 0.35, 3.63], "O107": [4.46, 2.86, 5.62], "O108": [1.75, 6.55, 4.65], "O109": [3.0, 1.66, 3.23], "Ca113": [-0.9, 6.83, 4.89]}}]}